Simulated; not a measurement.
{"formula": "TaVO5", "space_group": "P2_1/c", "property": "refractive index and optical absorption", "method": {"name": "r²SCAN by independent particles, moved to HSE06's gap, without excitons, local fields, phonons or spin–orbit coupling", "program": "dft", "known_error": "In our tests on 54 crystals with direct gaps over 1.2 eV, it missed the refractive index measured below the gap by 3% on average, while Abbe numbers were about a quarter too high, and absorption near the edge was often only half the measured."}, "notes": ["The onsets share the error of HSE06's gap. In our tests on 25 oxides of early transition metals to which it gave 2 to 4 eV, HSE06 missed the measured gap, mostly an edge of absorption, by 0.4 eV on average, and was usually too wide.", "The remaining notes are on the crystal's structure and ground state.", "In our tests on thirteen oxides of pentavalent V, the gap in r²SCAN was from 13% narrower than the measured one to 30% wider, and more often wider."], "values": {"refractive_index_at_long_wavelengths": 2.04, "electronic_permittivity": 4.17, "refractive_index_at_589_nm": 2.12, "refractive_index_at_589_nm_by_polarisation": {"at 4° from c": 2.12, "nearly perpendicular to the bc plane": 2.12, "along b": 2.14}, "birefringence_at_long_wavelengths": 0.018, "birefringence_at_589_nm": 0.018, "abbe_number": 17, "onset_of_direct_absorption_at_1_per_μm_eV": 4.01, "onset_above_band_gap_eV": 0.4, "onset_of_direct_absorption_at_10_per_μm_eV": 4.34, "direct_absorption_at_589_nm_per_μm": 0, "efficiency_of_an_ideal_solar_cell_0.5_μm_thick_by_direct_absorption_percent": 0.2}, "structure": {"cell": {"a": 13.778, "b": 5.53, "c": 13.901, "beta": 120.34}, "sites": [["Ta", "4e", 0.0587, 0.2472, 0.3578], ["Ta", "4e", 0.4413, 0.7486, 0.7991], ["V", "4e", 0.1544, 0.7406, 0.562], ["V", "4e", 0.3457, 0.2424, 0.9076], ["O", "4e", 0.0054, 0.5197, 0.2604], ["O", "4e", 0.0768, 0.7452, 0.1268], ["O", "4e", 0.1194, 0.5251, 0.9724], ["O", "4e", 0.128, 0.0237, 0.9925], ["O", "4e", 0.2045, 0.248, 0.3654], ["O", "4e", 0.2953, 0.7425, 0.1611], ["O", "4e", 0.3749, 0.522, 0.3669], ["O", "4e", 0.378, 0.0234, 0.3509], ["O", "4e", 0.423, 0.2371, 0.5499], ["O", "4e", 0.4971, 0.0192, 0.757]], "relaxed_in": "r²SCAN", "starting_structure": "a calculated one from the Materials Project"}, "ground_state": {"method": "r²SCAN", "program": "dft", "energy_above_hull_meV_per_atom": 0, "magnetic_order": "none"}, "notes_on_the_results": {"notes": ["Every transition is moved up by 1.00 eV, which makes the least direct gap 3.62 eV, as in HSE06. That is also its band gap.", "The transition across r²SCAN's least direct gap, at Γ, is forbidden or nearly so: its Kane energy 2|p|²/m is under 0.01 eV. The first transition at that point whose mean Kane energy is 1 eV or more lies 0.64 eV higher.", "Direct absorption that is under 1 per μm, but can still matter in a thick piece, begins at the least direct gap of 3.62 eV.", "Some polarisation reaches 1 per μm at 3.89 eV, and at 4.05 eV all of them do, a spread of 0.17 eV. The first polarisation lies perpendicular to the bc plane and the last along b, 90° apart.", "Up to 11 eV, the mean ε₂, smoothed, has peaks of 7.0 at 5.8 eV and 3.9 at 8.7 eV."]}, "run_times": {"this_property": ["HSE06 single point (56 atoms, 8 k-points): 32 s on 32 vCPUs (AMD EPYC).", "r²SCAN single point with independent-particle optics, 2 runs (56 atoms, 24 k-points): 65 s (1 k-point for the optics, 172 empty bands) and 32 min (265 empty bands) on 16 vCPUs (AMD EPYC).", "Together these used 9.1 vCPU-hours."]}}